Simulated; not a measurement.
{"formula": "CsHgCl2", "space_group": "I4/mmm", "property": "relaxed structure and formation energy", "method": {"name": "r²SCAN+rVV10", "program": "dft"}, "notes": ["The values with spin–orbit coupling rest on a further run, with no atom moved. All the others leave it out.", "The hull is built from a list of measured and predicted phases of these elements, in the same method. Most of those were relaxed by a learned potential and then loosely by DFT, which in a few left the potential's cell as it was.", "The formation energy is relative to bcc Cs, solid Hg and Cl₂ molecules.", "Its two gaps alone don't show whether spin–orbit coupling has inverted the bands."], "caution": "Some of these results are doubtful; see the notes after them.", "values": {"formation_energy_eV_per_atom": -1.491, "energy_above_hull_meV_per_atom": 49, "cohesive_energy_eV_per_atom": 2.53, "band_gap_eV": 0.0, "states_at_fermi_level_per_eV_per_atom": 0.006, "unenhanced_sommerfeld_coefficient_mJ_per_K2_per_mol_of_atoms": 0.015, "density_g_per_cm3": 5.21, "volume_Å3_per_atom": 32.19, "magnetic_order": "none", "formation_energy_with_spin_orbit_eV_per_atom": -1.484, "band_gap_with_spin_orbit_eV": 0.06, "dimensions_of_bonding": 3, "is_polar": false, "nearest_neighbours_Å": {"Hg–Hg": 2.66, "Hg–Cl": 2.82, "Cs–Cl": 3.51}, "neighbours": {"Cs": "8 Cl at 3.51 Å [distorted CsCl₈ cube]", "Hg": "1 Hg at 2.66 Å and 4 Cl at 2.82 Å [HgCl₄, all to one side, with angles of 83 and 140°]", "Cl": "2 Hg at 2.82 Å (180° apart) and 4 Cs at 3.51 Å"}, "shortest_distances_of_other_pairs_Å": {"Cs–Hg": 3.97}, "lowest_mixture_of_other_formulas": [{"formula": "CsCl", "space_group": "Pm-3m", "share_of_atoms": 0.5, "formation_energy_eV_per_atom": -2.341, "structure_is_from": "the Materials Project"}, {"formula": "HgCl", "space_group": "I4/mmm", "share_of_atoms": 0.5, "formation_energy_eV_per_atom": -0.738, "structure_is_from": "the Materials Project"}], "energy_above_that_mixture_meV_per_atom": 49}, "structure": {"cell": {"a": 7.481, "c": 9.202}, "sites": [["Cs", "4c", 0, 0.5, 0], ["Hg", "4e", 0, 0, 0.1444], ["Cl", "8f", 0.25, 0.25, 0.25]], "relaxed_in": "r²SCAN+rVV10", "before_relaxation": {"source": "a calculated one from the Alexandria database", "space_group": "I4mm", "cell": {"a": 7.973, "c": 9.194}, "sites": [["Cs", "4b", 0, 0.5, 0], ["Hg", "2a", 0, 0, 0.1164], ["Hg", "2a", 0, 0, 0.8013], ["Cl", "8c", 0.2325, 0.2325, 0.7515]]}}, "notes_on_the_results": {"notes": ["DFT reaches this structure both by itself and after a learned potential has taken the relaxation's first steps. No distortion of lower symmetry was looked for, except any that an order of spins or orbitals brings, so the crystal may be unstable against one.", "The states at the Fermi level are averaged over about 0.1 eV. The mesh of k-points doesn't resolve so few, so they and the Sommerfeld coefficient are only rough.", "The crystal's relaxation began in space group I4mm with 8 atoms in the primitive cell, and ended within 0.03 Å of the higher symmetry of space group I4/mmm.", "Through its 4 Cl, Hg shares corners with 4 Hg (Hg–Cl–Hg 180°). That count leaves out Cs.", "No other structure of this formula was found to lie lower.", "No moments survive from a start with parallel spins.", "Any gap is under 0.05 eV, as the valence and conduction bands touch or nearly do. They are at most 0.01 eV apart.", "Its bands, in r²SCAN+rVV10, touch or overlap only slightly, and that functional can close a real gap."], "on_the_method": {"known_error": "On compounds with a large volume per atom in our tests, it missed measured formation enthalpies by 0.06 eV per atom and volumes by 1.7% on average. Its competing phases and elements may have used any of our builds. Put on one zero, their energies agreed within 0.13 meV per atom in nine of ten, but about one magnetic run in fifty ended in another state."}}, "run_times": {"relaxation_and_ground_state": ["The learned potential PET-MAD, first guess at the structure, which DFT may not use (8 atoms): 9 s on 4 vCPUs (Intel Xeon).", "r²SCAN+rVV10 single point, 2 runs (8 atoms, spin-polarised): 7 s (45 k-points) and 8 s (32 k-points) on 4 vCPUs (AMD EPYC).", "r²SCAN+rVV10 relaxation, 4 runs (8 atoms): from 7 s (45 k-points, 5 steps) to 11 s (3×3×3 k-mesh, 8 steps) on 4 vCPUs (AMD EPYC), summing to 35 s.", "r²SCAN+rVV10 relaxation (8 atoms, 144 k-points, 4 steps): 6 s on 16 vCPUs (AMD EPYC).", "r²SCAN+rVV10 single point with band energies, 2 runs (8 atoms, 5×5×5 k-mesh): 10 s (bands at 62 k-points) and 15 s (bands at 270 k-points) on 16 vCPUs (Intel Xeon).", "r²SCAN+rVV10 single point with band energies, 3 runs (8 atoms, 5×5×5 k-mesh): from 7 s (bands at 10 k-points) to 14 s (bands at 12 k-points) on 4 vCPUs, summing to 31 s.", "r²SCAN+rVV10 single point with density of states (8 atoms, 4×4×4 k-mesh, 8×8×8 k-mesh for the density of states): 11 s on 4 vCPUs (AMD EPYC).", "r²SCAN+rVV10+SOC single point with density of states (8 atoms, 4×4×4 k-mesh, 8×8×8 k-mesh for the density of states): 11 s on 16 vCPUs (AMD EPYC).", "r²SCAN+rVV10+SOC single point with band energies, 2 runs (8 atoms, 4×4×4 k-mesh): 6 s (bands at 11 k-points) and 24 s (with a search for the band edges over many further k-points) on 16 vCPUs.", "Together these used 26 vCPU-minutes."]}}